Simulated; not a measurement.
{"formula": "K2Te3", "space_group": "Pnma", "property": "point defect", "of": {"defect": "Br on Te's site", "site": ["Te", "4c", 0.2392, 0.25, 0.7915]}, "method": {"name": "r²SCAN+rVV10 supercell at one k-point, searched from several starting structures in PBEsol, corrected for its size, and set against HSE06's band edges", "program": "VASP 6.6.1, with our DFT code for the band edges and the permittivity, and pydefect 0.10.1 for the correction"}, "notes": ["Charges from +1 to −1 were calculated, in a supercell of 60 atoms whose images lie 10.1 Å apart. There, at one mean-value k-point, away from Γ, VASP relaxed 14 defect structures with PBEsol, and then, with r²SCAN+rVV10, the best at each charge that the defect held. A relaxation stops, often at its first step in the second functional, once it is predicted to gain under 4 meV more in the first or 8 meV in the second, and that gain is counted. One that runs out of steps may have up to 50 meV left. The size correction (after Kumagai and Oba) uses a static permittivity of 5 to 20 by axis. Of three sites it is on the one that is lowest at a charge of +1, by 0.00 and 0.87 eV in PBEsol. Its other charges were started only there, and on another site its levels may differ.", "Br₂ is taken as no richer than at 1000 K and 1 bar, and all else is at 0 K.", "Only the nearest neighbours are listed, so longer bonds may be left out.", "The remaining notes are on the crystal's structure and ground state.", "Without spin–orbit coupling, a narrow gap in r²SCAN+rVV10 of a compound of Sb, Te, Hg or Tl can be too wide as well as too narrow."], "caution": "Some of these results are doubtful; see the notes after them.", "values": {"host_band_gap_eV": 1.26, "stable_charges": null, "transition_levels": [{"charges": "+1/0", "above_valence_band_eV": null, "below_conduction_band_eV": null}, {"charges": "0/-1", "above_valence_band_eV": null, "below_conduction_band_eV": null}], "formation_energy_with_fermi_level_at_valence_band_top_eV": {"+1": 0.44, "0": null, "-1": 1.76}, "formation_energy_with_fermi_level_in_mid_gap_eV": null, "growth_for_these_energies": {"favours_the_defect": "most", "chemical_potentials_from_elements_at_0_K_eV": {"Br": -1.84, "Te": -0.02}, "in_equilibrium_with": ["solid K₂Te₅ (structure by analogy)", "solid KBr from the Materials Project"]}}, "structure": {"cell": {"a": 15.983, "b": 10.077, "c": 4.569}, "sites": [["K", "8d", 0.1232, 0.0296, 0.2199], ["Te", "4c", 0.0169, 0.25, 0.696], ["Te", "4c", 0.2392, 0.25, 0.7915], ["Te", "4c", 0.3767, 0.25, 0.1882]], "relaxed_in": "r²SCAN+rVV10", "starting_structure": "a measured one from the Crystallography Open Database"}, "ground_state": {"method": "r²SCAN+rVV10", "program": "our DFT code", "energy_above_hull_meV_per_atom": 0, "magnetic_order": "none"}, "notes_on_the_results": {"notes": ["Aligned by the mean electrostatic potential, HSE06's valence-band top lies 0.29 eV below r²SCAN+rVV10's, and its conduction-band bottom 0.17 eV above r²SCAN+rVV10's, whose gap is 0.80 eV with the supercell's settings. These values leave out spin–orbit coupling, which narrows the ground state's gap by 0.02 eV. Unless it is said below, a deep level stays put while those edges move, so its depth changes by that edge's shift.", "The level (0/−1) isn't settled: at a charge of 0, its hole might trap itself in so polar a crystal, and no distortion that would trap it was calculated. Whatever that state's energy, the charges +1 and −1 cross 0.66 eV above the valence-band top and 0.60 eV below the conduction-band bottom, so the acceptor level is at least that deep. The charge of +1 may not be stable at all, since the state at a charge of 0 may lie lower.", "At a charge of +1, it has 3 Te at 3.20 to 3.79 Å and 4 K at 3.36 to 3.46 Å, where Te had 3 Te at 2.85 to 3.58 Å and 4 K at 3.49 to 3.59 Å. At a charge of −1, it has 6 K at 3.35 to 3.64 Å and 2 Te at 3.48 to 3.61 Å, where Te had 3 Te at 2.85 to 3.58 Å and 4 K at 3.49 to 3.59 Å (of which 1 Te is now 4.25 Å away), and one Te atom has moved 1.4 Å away from the defect's site.", "Not every starting structure settled in the search for a distortion that traps an electron at a charge of +1, so a lower state at a charge of 0 may have been missed.", "These further numbers aren't settled. A state at a charge of 0 isn't counted, since a carrier might trap itself more deeply. If it is counted, then by r²SCAN+rVV10's own states, at +1, 0 and −1, (+1/0) lies 0.57 eV above the valence-band top, and (0/−1) lies 0.51 eV below the conduction-band bottom. The formation energy in mid-gap is then 1.00 eV, under the conditions of growth that favour the defect most. At a charge of 0 the search for a trapped electron found one that is bound by 0.56 eV, but its level reached the gap's other edge, where this method can't follow it. The distortion that traps the electron costs 0.44 eV, so that its light would peak at 0.27 eV.", "There is only a bound on the energy at a charge of 0, so the levels on either side aren't settled, and nor is the energy in mid-gap.", "These numbers aren't settled, and are only for information. The charges that came out stable are +1 and −1. With the Fermi level at the valence-band top, the formation energy came out at 1.65 eV or less at a charge of 0. A bound isn't a run's energy, but that of the next charge with a weakly bound carrier added. Counted from the valence-band top, the runs put the level (+1/−1) at 0.66 eV. In mid-gap the formation energy came out at 1.07 eV.", "The remaining notes are on the crystal's structure and ground state.", "Learned potentials relaxed some other structures of this formula and put them higher, and DFT didn't calculate them, so one may still be lower."], "on_the_method": {"known_error": "Twenty donors' levels were 0.15 eV from measured ones on average, but the seven deeper than 0.1 eV were 0.4 off and the worst 1.4; formation energies were 0.5 eV off for Schottky and Frenkel pairs, nearly all in halides, and a like calculation of neutral oxygen vacancies was 0.8 eV off."}}, "run_times": {"this_property": ["Our DFT code, r²SCAN single point, 2 runs (20 atoms): 26 s (60 k-points) and 32 s (16 k-points) on 4 vCPUs.", "Our DFT code, r²SCAN single point with band energies, 2 runs (20 atoms, 36 k-points): 34 s (bands at 26 k-points) and 93 s (bands at 73 k-points) on 4 vCPUs (Intel Xeon 6975P-C).", "Our DFT code, HSE06 single point with band energies (20 atoms, 20 k-points, bands at 4 k-points): 6.3 min on 32 vCPUs (Intel Xeon).", "Our DFT code, r²SCAN single point with band energies (20 atoms, 32 k-points, bands at 4 k-points): 49 s on 4 vCPUs (Intel Xeon Platinum 8488C).", "Our DFT code, r²SCAN DFPT Γ-point phonons, permittivity and Born charges with their ground state (20 atoms, 36 k-points, 312-point k-mesh for the density and further k-points of its own for the field's response): 23 s on one H100 GPU.", "pydefect, finite-size charge corrections, 23 runs: 2 to 5 s each on 4 vCPUs, summing to 67 s.", "Its runs, timed or not, include those on the perfect crystal, and any on an element, but not those behind its hull of competing phases."]}}